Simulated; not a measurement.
{"formula": "Ni2CrSnO6", "space_group": "R3", "property": "orbital make-up of the electronic states", "method": {"name": "r²SCAN+U (U = 2.4 eV on Ni and 1 eV on Cr), with Löwdin's projections of the states", "program": "our DFT code", "known_error": "In our tests on eleven compounds of Cr to Ni, VASP's U, which acts on other orbitals than our DFT code's, gave the d states 1 to 9 points more of the valence edge, in one made the lowest empty state another band's, and moved the d states' centre up by up to 0.4 eV and the anion's p down by up to 0.6 in the five where those were compared, while another choice of orbitals often changes a share by 10 to 60% of itself."}, "notes": ["Our DFT code projects the states on free atoms' orbitals, made orthogonal by Löwdin's method, and our own script averages over energy, so counts and shares are approximate.", "A shell's centre is the mean energy of the middle 80% of its filled states, over all its element's atoms, and its marks are the means around their 10% and 90% points. Its count includes its share of the bonds, so a formally empty shell has one too.", "What a shell has below the lowest energy that is counted, as in the 2s bands of N, O and F, is left out, so its count can be short.", "Energies are from the Fermi level, and states are counted down to −12 eV, or −17 for Sn 5s. A shell may have gaps between its marks, so its centre is a mean and needn't be a level. Weight in a distant band can pull a mark far out, and the centre too.", "The U lowers the filled states of the shell that it acts on and raises the empty ones, so these figures depend on its size.", "Densities of states are of both spins, and are converged to about 5%, except beside narrow peaks and in dips. Those at the Fermi level are averaged over about 0.1 eV, so beside a steep edge they take in its tail.", "The rest of the states lies in shells that aren't named, such as most elements' outer s, or in no orbital, as between the atoms. Most metals' empty p shells aren't projected on, so their neighbours' counts and shares take in part of that weight.", "These states are calculated without spin–orbit coupling, which would split Sn 5p.", "The remaining notes are on the crystal's structure and ground state.", "r²SCAN+U can choose the wrong magnetic order, or give one to a crystal that really has none."], "caution": "The crystal's structure or ground state is in some doubt; see the notes after the results.", "values": {"filled_shells": {"Ni 3d": {"electrons_per_atom": 8.1, "centre_eV": -3.35, "lower_mark_eV": -6.0, "upper_mark_eV": -1.6}, "Cr 3d": {"electrons_per_atom": 4.0, "centre_eV": -2.63, "lower_mark_eV": -5.9, "upper_mark_eV": -0.4}, "Sn 5s": {"electrons_per_atom": 0.6, "centre_eV": -7.37, "lower_mark_eV": -8.1, "upper_mark_eV": -3.1}, "Sn 5p": {"electrons_per_atom": 0.9, "centre_eV": -5.21, "lower_mark_eV": -6.6, "upper_mark_eV": -2.2}, "O 2p": {"electrons_per_atom": 5.0, "centre_eV": -3.67, "lower_mark_eV": -6.4, "upper_mark_eV": -1.3}}, "states_at_the_fermi_level_per_eV_per_atom": 0.35, "mean_states_per_eV_per_atom_in_ranges_from_the_fermi_level": {"−1.5 to 0 eV": 0.45, "−0.3 to 0 eV": 0.33, "0 to 0.3 eV": 0.33, "0 to 1.5 eV": 0.067}, "shares_at_the_fermi_level_percent": {"O 2p": 57, "Cr 3d": 22, "Ni 3d": 17, "Sn 5p": 1, "the rest": 3}, "states_at_the_fermi_level_per_eV_per_atom_of_its_element": {"Ni 3d": 0.3, "Cr 3d": 0.75, "Sn 5s": 0.009, "Sn 5p": 0.019, "O 2p": 0.33}}, "structure": {"cell": {"a": 5.084, "c": 13.726}, "sites": [["Ni", "3a", 0, 0, 0], ["Ni", "3a", 0, 0, 0.4979], ["Cr", "3a", 0, 0, 0.6976], ["Sn", "3a", 0, 0, 0.2021], ["O", "9b", -0.0088, 0.6862, 0.0975], ["O", "9b", 0.0047, 0.299, 0.6006]], "relaxed_in": "r²SCAN+U (U = 2.4 eV on Ni and 1 eV on Cr)", "starting_structure": "a calculated one from the Alexandria database"}, "ground_state": {"method": "r²SCAN+U", "program": "our DFT code", "energy_above_hull_meV_per_atom": 71, "magnetic_order": "ferromagnetic"}, "notes_on_the_results": {"notes": ["Within 1.5 eV of the Fermi level the density of states, per eV and atom and averaged over about 0.1 eV, is highest (1.12) at −1.45 eV. Within 1.5 eV of the Fermi level it is lowest (0.000) at the upper end of that range.", "The remaining notes are on the crystal's structure and ground state.", "The gap depends on the magnetic order: on the k-points of the final runs in r²SCAN+U, an order with opposed spins at +15.7 meV per Ni or Cr atom has a gap of about 0.3 eV, where the given order has none.", "The electrons with a U may settle in several states, and this is the lowest that a search found in this cell.", "The crystal comes out as a metal with its U, which suits insulators: a U favours moments, and an order of charges or orbitals that would open a gap can be missed."]}, "run_times": {"this_property": ["Our DFT code, r²SCAN+U single point with density of states (10 atoms, 9×9×9 k-mesh, 16×16×16 k-mesh for the density of states, spin-polarised): 1.8 min on 16 vCPUs (AMD EPYC)."]}}